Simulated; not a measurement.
{"formula": "Cr4O2SeS", "space_group": "Pm", "property": "phonon spectrum", "method": {"name": "harmonic phonons by finite displacements in r²SCAN", "program": "Our DFT code for the forces and phonopy 4.13 for the interpolation, with our own scripts for the force constants and sums", "known_error": "In our tests of r²SCAN, 11 of 136 crystals with a measured structure had an imaginary mode, and in 7 crystals whose lowest mode was at 20i to 73i cm⁻¹, VASP's lay within 9 cm⁻¹ of it."}, "notes": ["The LO–TO splitting is from Born charges and ε∞ found by perturbation theory in our DFT code with PBEsol+U, on the crystal as relaxed in PBEsol+U, with a U of 2.8 eV on Cr, so the longitudinal modes and the highest frequency are less sure than the rest.", "The optical frequencies at Γ are without the shift of the longitudinal modes.", "The zone's boundary is listed only where a wave doubles the cell.", "The dispersion's lines are in the reciprocal axes of the conventional cell, and run from Γ up to the wave that doubles the primitive cell. A point with * is interpolated, which is least sure for the lowest branches, and can make a real mode imaginary. At ζ = 0 the longitudinal modes have their shift for that direction. On a superlattice under 10 Å across, a low mode with * can be off by half or more, as one was in our test of HfVGe. Here the interpolation may well make the lowest modes too soft.", "A negative frequency is an imaginary one.", "Wavevectors q are in the reciprocal axes of the conventional cell.", "The remaining notes are on the crystal's structure and ground state.", "r²SCAN can choose the wrong magnetic order, or give one to a crystal that really has none.", "r²SCAN puts the magnetic metals Cr, Fe and Co too low in energy beside many of their compounds, so this crystal's energy above the hull may be too high."], "caution": "Some of these results are doubtful; see the notes after them.", "structure": {"cell": {"a": 3.296, "b": 6.18, "c": 5.973, "beta": 104.03}, "sites": [["Cr", "1a", 0, 0, 0], ["Cr", "1b", 0.3632, 0.5, 0.8458], ["Cr", "2c", 0.6787, 0.2546, 0.4116], ["O", "1a", 0.5979, 0, 0.2042], ["O", "1b", 0.7625, 0.5, 0.6315], ["Se", "1a", 0.3524, 0, 0.6696], ["S", "1b", 0.9935, 0.5, 0.16]], "relaxed_in": "r²SCAN", "starting_structure": "a calculated one from the Open Quantum Materials Database"}, "values": {"has_imaginary_modes": null, "highest_frequency_cm-1": 583, "optical_frequencies_at_gamma_cm-1": [70, 72, 93, 101, 130, 146, 149, 175, 199, 213, 231, 251, 263, 302, 322, 400, 453, 483, 485, 530, 541], "highest_longitudinal_frequency_at_gamma_cm-1": 583, "frequencies_at_zone_boundary_cm-1": {"q = (0, 0, 1/2)": [-9, 75, 78, 87, 92, 96, 117, 141, 143, 157, 181, 183, 197, 218, 228, 265, 306, 338, 403, 455, 483, 486, 545, 560], "q = (0, 1/2, 0)": [28, 39, 61, 61, 84, 98, 117, 117, 127, 166, 200, 221, 221, 237, 242, 253, 272, 302, 407, 447, 510, 510, 527, 536], "q = (1/2, 0, 0)": [42, 84, 92, 96, 116, 123, 138, 149, 173, 176, 176, 198, 204, 246, 250, 269, 320, 326, 401, 444, 486, 489, 511, 529], "q = (1/2, 0, 1/2)": [48, 80, 92, 108, 114, 123, 133, 140, 171, 172, 177, 200, 231, 241, 249, 263, 321, 324, 403, 443, 486, 488, 511, 528], "q = (1/2, 1/2, 0)": [68, 90, 96, 107, 113, 121, 144, 156, 168, 175, 180, 193, 219, 237, 252, 281, 282, 319, 406, 436, 495, 496, 513, 527], "q = (1/2, 1/2, 1/2)": [69, 95, 98, 111, 116, 118, 133, 157, 160, 171, 195, 210, 220, 234, 249, 278, 282, 321, 403, 434, 495, 495, 511, 525], "q = (0, 1/2, 1/2)": [72, 74, 81, 90, 103, 108, 120, 126, 153, 166, 186, 192, 195, 219, 236, 257, 284, 312, 409, 450, 496, 499, 546, 557]}, "dispersion_cm-1": {"(ζ, 0, 0)": {"ζ = 0": [0, 0, 0, 70, 72, 93, 101, 136, 147, 149, 175, 201, 213, 236, 253, 265, 302, 322, 404, 483, 485, 485, 532, 542], "ζ = 1/8*": [22, 44, 65, 72, 91, 103, 105, 136, 147, 150, 175, 206, 211, 234, 252, 265, 298, 322, 406, 480, 483, 486, 529, 540], "ζ = 1/4*": [37, 76, 85, 89, 100, 107, 133, 140, 156, 166, 175, 206, 217, 225, 249, 265, 297, 322, 408, 468, 484, 487, 521, 535], "ζ = 3/8*": [42, 81, 91, 99, 112, 123, 130, 142, 170, 175, 183, 200, 211, 234, 251, 266, 309, 326, 404, 452, 485, 488, 514, 531], "ζ = 1/2": [42, 84, 92, 96, 116, 123, 138, 149, 173, 176, 176, 198, 204, 246, 250, 269, 320, 326, 401, 444, 486, 489, 511, 529]}, "(0, ζ, 0)": {"ζ = 0": [0, 0, 0, 71, 72, 96, 105, 130, 146, 149, 175, 199, 227, 231, 251, 263, 302, 322, 400, 453, 485, 520, 530, 541], "ζ = 1/8*": [8, 10, 31, 70, 74, 97, 106, 129, 136, 153, 182, 200, 226, 232, 251, 262, 302, 316, 401, 452, 488, 520, 530, 540], "ζ = 1/4*": [16, 24, 46, 73, 81, 98, 108, 122, 128, 157, 195, 201, 225, 234, 251, 257, 298, 304, 403, 450, 495, 518, 529, 539], "ζ = 3/8*": [23, 40, 44, 75, 84, 99, 109, 123, 124, 163, 199, 210, 224, 236, 248, 252, 281, 302, 406, 448, 503, 515, 528, 537], "ζ = 1/2": [28, 39, 61, 61, 84, 98, 117, 117, 127, 166, 200, 221, 221, 237, 242, 253, 272, 302, 407, 447, 510, 510, 527, 536]}, "(0, 0, ζ)": {"ζ = 0": [0, 0, 0, 70, 72, 93, 101, 131, 146, 149, 175, 199, 213, 233, 255, 263, 311, 329, 400, 453, 483, 485, 532, 583], "ζ = 1/8*": [8, 23, 45, 70, 76, 91, 103, 129, 146, 147, 178, 198, 213, 230, 251, 263, 311, 330, 401, 454, 483, 485, 533, 580], "ζ = 1/4*": [11, 45, 72, 82, 89, 90, 104, 125, 141, 150, 182, 193, 214, 222, 241, 264, 310, 333, 402, 454, 483, 486, 536, 574], "ζ = 3/8*": [3, 64, 76, 88, 89, 101, 118, 128, 140, 152, 182, 188, 207, 216, 231, 265, 307, 337, 402, 455, 483, 486, 542, 565], "ζ = 1/2": [-9, 75, 78, 87, 92, 96, 117, 141, 143, 157, 181, 183, 197, 218, 228, 265, 306, 338, 403, 455, 483, 486, 545, 560]}}, "density_of_states": {"bin_width_cm-1": 40, "percent_of_modes": [1, 7, 17, 13, 9, 11, 8, 6, 1, 0, 5, 4, 10, 6, 0], "percent_imaginary": "<0.1"}, "mean_frequency_cm-1": null, "zero_point_energy_meV_per_atom": null, "vibrational_entropy_J_per_K_mol_atoms": null, "isochoric_heat_capacity_J_per_K_mol_atoms": null}, "ground_state": {"method": "r²SCAN", "program": "our DFT code", "energy_above_hull_meV_per_atom": 161, "magnetic_order": "antiferromagnetic"}, "notes_on_the_results": {"notes": ["The force constants are from frozen waves at 8 distinct wavevectors, on a superlattice that is at least 6 Å across. One more wave was calculated, where the interpolation was imaginary.", "It isn't settled whether any mode is imaginary. The lowest calculated mode is 9i cm⁻¹ at q = (0, 0, 1/2). That mode's stiffness is within the calculation's noise of zero. It has 41% of its kinetic energy on Cr, 37% on Se and 14% on S, and moves the atoms mostly along b.", "The sums over the modes don't count as values, since they need every mode to be real, which is in doubt. With every imaginary mode taken as a real one of the same size, the sums over the zone give a mean frequency of 249 cm⁻¹, a zero-point energy of 46.2 meV per atom, and at 298 K an entropy of 27.5 and a heat capacity of 21.6 J/(K·mol of atoms). The lowest gap in the spectrum runs from 338 to 400 cm⁻¹.", "The forces are those of its calculated antiferromagnetic order at 0 K.", "The remaining notes are on the crystal's structure and ground state.", "The crystal's relaxation began in space group Amm2 with 8 atoms in the primitive cell, and didn't keep that symmetry.", "Without a U, the gap in r²SCAN of a compound with moments on an open d shell can be several times too narrow."]}, "run_times": {"this_property": ["Our DFT code, r²SCAN single point, 144 runs (spin-polarised): from 36 s (16 atoms, 240 k-points) to 7.1 min (80 atoms, 50 k-points) on 16 vCPUs, summing to 6.9 h.", "Our DFT code, PBEsol+U single point, 4 runs (16 atoms, spin-polarised): from 12 s (3×3×3 k-mesh, light settings) to 23 s (36 k-points) on 4 vCPUs (Intel Xeon), summing to 68 s.", "Our DFT code, PBEsol+U single point (16 atoms, 144 k-points, spin-polarised): 24 s on 16 vCPUs (Intel Xeon).", "Our DFT code, PBEsol+U search for the lowest filling of the orbitals, 2 runs (16 atoms, 12 k-points, spin-polarised, light settings): 16 to 51 s each on 4 vCPUs (Intel Xeon).", "Our DFT code, PBEsol+U relaxation (16 atoms, 36 k-points, spin-polarised, 6 steps): 9 s on 16 vCPUs (AMD EPYC).", "Our DFT code, PBEsol+U single point with band energies, 4 runs (16 atoms, 144 k-points, spin-polarised): from 27 s (bands at 15 k-points) to 67 s (bands at 113 k-points) on 16 vCPUs (Intel Xeon), summing to 3.0 min.", "Our DFT code, PBEsol+U DFPT permittivity and Born charges with their ground state (16 atoms, 96 k-points, further k-points of its own for the field's response, spin-polarised): 2.0 min on 16 vCPUs (Intel Xeon).", "phonopy, phonon spectrum and thermal properties from given force constants (8 atoms): 2 s on 4 vCPUs (AMD EPYC).", "phonopy, phonon density of states from given force constants (8 atoms): 2 s on 4 vCPUs (AMD EPYC).", "phonopy, phonon dispersion from given force constants (8 atoms): 1 s on 4 vCPUs (AMD EPYC).", "Together these used 112 vCPU-hours."]}}